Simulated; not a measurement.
{"series": "elimination from an adsorbed fragment, as the site's atoms change (reaction: Si₂H₅* + H* → SiH₂* + SiH₄(g); crystal: Si; face: (110); cover of the other sites: H; site: two bonded surface atoms)", "what_changes": "the site's atoms", "about": "These values are gathered from the members' own records, and the series may have further members that aren't given here. A pair of members is compared in the methods that have both. The methods disagree on it if two put it in opposite orders, each by more than any stated margin, and it's otherwise too close to tell if one is within that margin. Signs are counted likewise. A percentage is null where the mean size is within the margin. Agreement between methods doesn't show that they're right.", "quantities": [{"quantity": "the barrier from the lowest earlier minimum on the surface to the saddle, in eV", "methods_and_checks": ["Plane-wave PAW DFT on slabs in VASP 6.6.1, with no zero-point terms. A learned potential proposed the structures, r²SCAN+rVV10 converged them, and any other method is a single point on those. This sort of step hasn't been checked against measurements. Where 17 of our saddles' energies from the gas were set against experiments, mostly for small molecules on silicon and metals, r²SCAN+rVV10 was off by 0.38 eV on average (70% of their mean size), and too low in 16. On the same structures the error was 0.30 eV (55%) in rev-vdW-DF2, 0.28 eV (51%) in RPBE. These checks, and any counts of repeated searches, are from calculations in our DFT code, another code. On our DFT code's structures for 81 cases, VASP's barriers and energies differed from that code's by a mean 0.016 eV in r²SCAN+rVV10 (1.4% of their mean size), by 0.009 eV or less in HSE06-D3(BJ) and RPBE (under 1%), and by 0.031 eV in rev-vdW-DF2 (3%). In the 38 quickest of 64 cases that were repeated whole, r²SCAN+rVV10's values differed by a median 0.013 eV (1%). But three of those searches ended with another path or site, and had values up to fourfold, or 1.5 eV, apart. RPBE has no dispersion term, so can put a state that dispersion binds, as it does a large adsorbed molecule, far too high. The methods' agreement is therefore also counted without it. A value “on a cluster” is a hybrid's on the slab, corrected to the named method on a cluster that is cut from it, and so isn't independent of that hybrid's."], "members": [{"member": "at two bonded surface atoms (Ge–Si₂H₅ and Ge–H)", "note": "Its own record lists a doubt.", "r²SCAN+rVV10": 2.67, "CCSD(T) on a cluster": 2.8, "HSE06-D3(BJ)": 2.62, "rev-vdW-DF2": 2.38, "RPBE": 2.54, "ωB97M-V on a cluster": 2.68}, {"member": "at two bonded surface atoms (Si–Si₂H₅ and Si–H)", "note": "Its own record lists a doubt.", "r²SCAN+rVV10": 2.88, "CCSD(T) on a cluster": 3.09, "HSE06-D3(BJ)": 2.85, "rev-vdW-DF2": 2.7, "RPBE": 2.87, "ωB97M-V on a cluster": 2.98}], "agreement": {"margin": 0.03, "all methods but CCSD(T) on a cluster and RPBE and ωB97M-V on a cluster": {"on_each_member's_sign": {"agree": 2, "disagree": 0}, "on_each_pair's_order": {"agree": 1, "disagree": 0}}, "all methods": {"on_each_member's_sign": {"agree": 2, "disagree": 0}, "on_each_pair's_order": {"agree": 1, "disagree": 0}}, "HSE06-D3(BJ) against r²SCAN+rVV10": {"on_each_member's_sign": {"agree": 2, "disagree": 0}, "on_each_pair's_order": {"agree": 1, "disagree": 0}, "mean_difference": -0.04, "mean_absolute_difference_as_percent_of_the_mean_size": 1.4, "mean_absolute_difference_in_changes_between_members_as_percent_of_their_mean_size": 9.5}, "rev-vdW-DF2 against r²SCAN+rVV10": {"on_each_member's_sign": {"agree": 2, "disagree": 0}, "on_each_pair's_order": {"agree": 1, "disagree": 0}, "mean_difference": -0.235, "mean_absolute_difference_as_percent_of_the_mean_size": 8.5, "mean_absolute_difference_in_changes_between_members_as_percent_of_their_mean_size": 52.4}, "CCSD(T) on a cluster against r²SCAN+rVV10": {"on_each_member's_sign": {"agree": 2, "disagree": 0}, "on_each_pair's_order": {"agree": 1, "disagree": 0}, "mean_difference": 0.17, "mean_absolute_difference_as_percent_of_the_mean_size": 6.1, "mean_absolute_difference_in_changes_between_members_as_percent_of_their_mean_size": 38.1}, "RPBE against r²SCAN+rVV10": {"on_each_member's_sign": {"agree": 2, "disagree": 0}, "on_each_pair's_order": {"agree": 1, "disagree": 0}, "mean_difference": -0.07, "mean_absolute_difference_as_percent_of_the_mean_size": 2.5, "mean_absolute_difference_in_changes_between_members_as_percent_of_their_mean_size": 57.1}, "ωB97M-V on a cluster against r²SCAN+rVV10": {"on_each_member's_sign": {"agree": 2, "disagree": 0}, "on_each_pair's_order": {"agree": 1, "disagree": 0}, "mean_difference": 0.055, "mean_absolute_difference_as_percent_of_the_mean_size": 2.0, "mean_absolute_difference_in_changes_between_members_as_percent_of_their_mean_size": 42.9}}}, {"quantity": "the largest rise on the whole way from the reactants to the products, any desorption included, in eV", "methods_and_checks": ["Plane-wave PAW DFT on slabs in VASP 6.6.1, with no zero-point terms. A learned potential proposed the structures, r²SCAN+rVV10 converged them, and any other method is a single point on those. This sort of step hasn't been checked against measurements. Where 17 of our saddles' energies from the gas were set against experiments, mostly for small molecules on silicon and metals, r²SCAN+rVV10 was off by 0.38 eV on average (70% of their mean size), and too low in 16. On the same structures the error was 0.30 eV (55%) in rev-vdW-DF2, 0.28 eV (51%) in RPBE. These checks, and any counts of repeated searches, are from calculations in our DFT code, another code. On our DFT code's structures for 81 cases, VASP's barriers and energies differed from that code's by a mean 0.016 eV in r²SCAN+rVV10 (1.4% of their mean size), by 0.009 eV or less in HSE06-D3(BJ) and RPBE (under 1%), and by 0.031 eV in rev-vdW-DF2 (3%). In the 38 quickest of 64 cases that were repeated whole, r²SCAN+rVV10's values differed by a median 0.013 eV (1%). But three of those searches ended with another path or site, and had values up to fourfold, or 1.5 eV, apart. RPBE has no dispersion term, so can put a state that dispersion binds, as it does a large adsorbed molecule, far too high. The methods' agreement is therefore also counted without it. A value “on a cluster” is a hybrid's on the slab, corrected to the named method on a cluster that is cut from it, and so isn't independent of that hybrid's."], "members": [{"member": "at two bonded surface atoms (Ge–Si₂H₅ and Ge–H)", "note": "Its own record lists a doubt.", "r²SCAN+rVV10": 2.67, "CCSD(T) on a cluster": 2.8, "HSE06-D3(BJ)": 2.62, "rev-vdW-DF2": 2.38, "RPBE": 2.54, "ωB97M-V on a cluster": 2.68}, {"member": "at two bonded surface atoms (Si–Si₂H₅ and Si–H)", "note": "Its own record lists a doubt.", "r²SCAN+rVV10": 2.88, "CCSD(T) on a cluster": 3.09, "HSE06-D3(BJ)": 2.85, "rev-vdW-DF2": 2.7, "RPBE": 2.87, "ωB97M-V on a cluster": 2.98}], "agreement": {"margin": 0.03, "all methods but CCSD(T) on a cluster and RPBE and ωB97M-V on a cluster": {"on_each_member's_sign": {"agree": 2, "disagree": 0}, "on_each_pair's_order": {"agree": 1, "disagree": 0}}, "all methods": {"on_each_member's_sign": {"agree": 2, "disagree": 0}, "on_each_pair's_order": {"agree": 1, "disagree": 0}}, "HSE06-D3(BJ) against r²SCAN+rVV10": {"on_each_member's_sign": {"agree": 2, "disagree": 0}, "on_each_pair's_order": {"agree": 1, "disagree": 0}, "mean_difference": -0.04, "mean_absolute_difference_as_percent_of_the_mean_size": 1.4, "mean_absolute_difference_in_changes_between_members_as_percent_of_their_mean_size": 9.5}, "rev-vdW-DF2 against r²SCAN+rVV10": {"on_each_member's_sign": {"agree": 2, "disagree": 0}, "on_each_pair's_order": {"agree": 1, "disagree": 0}, "mean_difference": -0.235, "mean_absolute_difference_as_percent_of_the_mean_size": 8.5, "mean_absolute_difference_in_changes_between_members_as_percent_of_their_mean_size": 52.4}, "CCSD(T) on a cluster against r²SCAN+rVV10": {"on_each_member's_sign": {"agree": 2, "disagree": 0}, "on_each_pair's_order": {"agree": 1, "disagree": 0}, "mean_difference": 0.17, "mean_absolute_difference_as_percent_of_the_mean_size": 6.1, "mean_absolute_difference_in_changes_between_members_as_percent_of_their_mean_size": 38.1}, "RPBE against r²SCAN+rVV10": {"on_each_member's_sign": {"agree": 2, "disagree": 0}, "on_each_pair's_order": {"agree": 1, "disagree": 0}, "mean_difference": -0.07, "mean_absolute_difference_as_percent_of_the_mean_size": 2.5, "mean_absolute_difference_in_changes_between_members_as_percent_of_their_mean_size": 57.1}, "ωB97M-V on a cluster against r²SCAN+rVV10": {"on_each_member's_sign": {"agree": 2, "disagree": 0}, "on_each_pair's_order": {"agree": 1, "disagree": 0}, "mean_difference": 0.055, "mean_absolute_difference_as_percent_of_the_mean_size": 2.0, "mean_absolute_difference_in_changes_between_members_as_percent_of_their_mean_size": 42.9}}}, {"quantity": "the reaction energy, in eV", "methods_and_checks": ["Plane-wave PAW DFT on slabs in VASP 6.6.1, with no zero-point terms. A learned potential proposed the structures, r²SCAN+rVV10 converged them, and any other method is a single point on those. This sort of step hasn't been checked against measurements. Where 17 of our saddles' energies from the gas were set against experiments, mostly for small molecules on silicon and metals, r²SCAN+rVV10 was off by 0.38 eV on average (70% of their mean size), and too low in 16. On the same structures the error was 0.30 eV (55%) in rev-vdW-DF2, 0.28 eV (51%) in RPBE. These checks, and any counts of repeated searches, are from calculations in our DFT code, another code. On our DFT code's structures for 81 cases, VASP's barriers and energies differed from that code's by a mean 0.016 eV in r²SCAN+rVV10 (1.4% of their mean size), by 0.009 eV or less in HSE06-D3(BJ) and RPBE (under 1%), and by 0.031 eV in rev-vdW-DF2 (3%). In the 38 quickest of 64 cases that were repeated whole, r²SCAN+rVV10's values differed by a median 0.013 eV (1%). But three of those searches ended with another path or site, and had values up to fourfold, or 1.5 eV, apart. RPBE has no dispersion term, so can put a state that dispersion binds, as it does a large adsorbed molecule, far too high. The methods' agreement is therefore also counted without it. A value “on a cluster” is a hybrid's on the slab, corrected to the named method on a cluster that is cut from it, and so isn't independent of that hybrid's."], "members": [{"member": "at two bonded surface atoms (Ge–Si₂H₅ and Ge–H)", "note": "Its own record lists a doubt.", "r²SCAN+rVV10": 1.56, "CCSD(T) on a cluster": 1.61, "HSE06-D3(BJ)": 1.72, "rev-vdW-DF2": 1.5, "RPBE": 1.17, "ωB97M-V on a cluster": 1.66}, {"member": "at two bonded surface atoms (Si–Si₂H₅ and Si–H)", "note": "Its own record lists a doubt.", "r²SCAN+rVV10": 1.67, "CCSD(T) on a cluster": 1.76, "HSE06-D3(BJ)": 1.81, "rev-vdW-DF2": 1.64, "RPBE": 1.27, "ωB97M-V on a cluster": 1.76}], "agreement": {"margin": 0.03, "all methods but CCSD(T) on a cluster and RPBE and ωB97M-V on a cluster": {"on_each_member's_sign": {"agree": 2, "disagree": 0}, "on_each_pair's_order": {"agree": 1, "disagree": 0}}, "all methods": {"on_each_member's_sign": {"agree": 2, "disagree": 0}, "on_each_pair's_order": {"agree": 1, "disagree": 0}}, "HSE06-D3(BJ) against r²SCAN+rVV10": {"on_each_member's_sign": {"agree": 2, "disagree": 0}, "on_each_pair's_order": {"agree": 1, "disagree": 0}, "mean_difference": 0.15, "mean_absolute_difference_as_percent_of_the_mean_size": 9.3, "mean_absolute_difference_in_changes_between_members_as_percent_of_their_mean_size": 18.2}, "rev-vdW-DF2 against r²SCAN+rVV10": {"on_each_member's_sign": {"agree": 2, "disagree": 0}, "on_each_pair's_order": {"agree": 1, "disagree": 0}, "mean_difference": -0.045, "mean_absolute_difference_as_percent_of_the_mean_size": 2.8, "mean_absolute_difference_in_changes_between_members_as_percent_of_their_mean_size": 27.3}, "CCSD(T) on a cluster against r²SCAN+rVV10": {"on_each_member's_sign": {"agree": 2, "disagree": 0}, "on_each_pair's_order": {"agree": 1, "disagree": 0}, "mean_difference": 0.07, "mean_absolute_difference_as_percent_of_the_mean_size": 4.3, "mean_absolute_difference_in_changes_between_members_as_percent_of_their_mean_size": 36.4}, "RPBE against r²SCAN+rVV10": {"on_each_member's_sign": {"agree": 2, "disagree": 0}, "on_each_pair's_order": {"agree": 1, "disagree": 0}, "mean_difference": -0.395, "mean_absolute_difference_as_percent_of_the_mean_size": 24.5, "mean_absolute_difference_in_changes_between_members_as_percent_of_their_mean_size": 9.1}, "ωB97M-V on a cluster against r²SCAN+rVV10": {"on_each_member's_sign": {"agree": 2, "disagree": 0}, "on_each_pair's_order": {"agree": 1, "disagree": 0}, "mean_difference": 0.095, "mean_absolute_difference_as_percent_of_the_mean_size": 5.9, "mean_absolute_difference_in_changes_between_members_as_percent_of_their_mean_size": 9.1}}}]}